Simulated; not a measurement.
{"formula": "CaCl2", "space_group": "Pnnm", "property": "relaxed structure and ground state", "method": {"name": "r²SCANh", "program": "dft", "in_general": "The crystal is relaxed with density functional theory in a plane-wave PAW code, using r²SCANh, a hybrid of r²SCAN with a tenth of exact exchange, with spin. DFT starts from a learned potential's guess (PET-MAD or PET-OMat) where that lies near the starting structure, and from the starting structure too where the guess goes far. A few collinear magnetic orders are tried wherever a moment survives, and the relaxation keeps the starting symmetry unless such an order lowers it. All this is at 0 K, for perfectly ordered crystals, without zero-point energy, spin–orbit coupling, a Hubbard U or long-range dispersion forces. Here r²SCAN relaxes each crystal first and searches its magnetic orders. r²SCANh then relaxes it again on a coarser k-mesh, and its energy is corrected to the usual mesh by the change that r²SCAN shows between the two. That leaves an error of about 2 meV per atom in an insulator, and up to 20 in a metal. Where both functionals give a crystal no moments and a gap of over 0.15 eV, and r²SCAN shows that the coarser mesh displaces its structure, that is corrected in the same way."}, "structure": {"cell": {"a": 6.249, "b": 6.491, "c": 4.155}, "sites": [["Ca", "2a", 0, 0, 0], ["Cl", "4g", 0.2727, 0.332, 0]], "relaxed_in": "r²SCANh", "starting_structure": "a measured one from the Crystallography Open Database", "before_relaxation": {"space_group": "Pnnm", "cell": {"a": 6.24, "b": 6.43, "c": 4.2}, "sites": [["Ca", "2a", 0, 0, 0], ["Cl", "4g", 0.275, 0.325, 0]]}}, "values": {"volume_Å3_per_atom": 28.09, "density_g_per_cm3": 2.19, "formation_energy_eV_per_atom": -2.76, "band_gap_eV": 6.87, "least_direct_gap_eV": 6.87, "magnetic_order": "none"}, "measured": ["Measured at an unlisted temperature: a = 6.240 Å, b = 6.430 Å and c = 4.200 Å (Zeitschrift für Kristallographie 90, 374, 1935; COD 1011280). Cells that old were often given in kX units, and so may be 0.2% too short. The relaxed volume is the same. In the measured cell, the relaxed fractional coordinates put every atom within 0.05 Å of its measured place."], "notes_on_the_results": {"notes": ["Relaxed CaCl₂: space group Pnnm, 6 atoms in the primitive cell, 28.09 Å³ per atom, 2.19 g/cm³", "Neighbours: Ca has 6 Cl (4 at 2.74 and 2 at 2.75 Å) [CaCl₆ octahedron, angles 82 to 98°]. Cl has 3 Ca (2 at 2.74 and 1 at 2.75 Å).", "Formation energy: −2.760 eV per atom, from fcc Ca (space group Fm-3m) and Cl₂ molecules.", "Magnetism: no moments.", "r²SCAN had relaxed the crystal to 28.09 Å³ per atom.", "Band gap (r²SCANh): 6.87 eV, direct, at Γ. On this structure r²SCAN's gap is 6.02 eV, and direct."]}, "run_times": {"this_calculation": ["r²SCAN single point, 3 runs (6 atoms): from 3 s (16 k-points) to 7 s (224 k-points) on 4 vCPUs, summing to 15 s.", "r²SCAN relaxation (6 atoms, 54 k-points, 5 steps): 7 s on 4 vCPUs (Intel Xeon).", "r²SCANh relaxation (6 atoms, 16 k-points, 2 steps): 7 s on 16 vCPUs (Intel Xeon).", "r²SCAN single point with band energies, 2 runs (6 atoms, 54 k-points): 4 s (bands at 4 k-points) and 6 s (bands at 87 k-points) on 4 vCPUs.", "r²SCANh single point with band energies (6 atoms, 45 k-points, bands at 3 k-points): 8 s on 16 vCPUs (Intel Xeon).", "Together these used 6.1 vCPU-minutes."]}}